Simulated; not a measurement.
{"formula": "TiRh3Ga2", "space_group": "P4/mmm", "property": "orbital make-up of the electronic states", "method": {"name": "r²SCAN, with Löwdin's projections of the states", "program": "our DFT code", "known_error": "In our tests on 61 crystals, our DFT code and VASP agreed within 0.05 eV on a centre and 1 point on a share nine times in ten, but another choice of orbitals often changes a share by 10 to 60% of itself, and typically moves a centre by 0.1 eV, or by 0.3 for an early metal's d and 0.7 for a metal's p."}, "notes": ["Our DFT code projects the states on free atoms' orbitals, made orthogonal by Löwdin's method, and our own script averages over energy, so counts and shares are approximate.", "A shell's centre is the mean energy of the middle 80% of its filled states, over all its element's atoms, and its marks are the means around their 10% and 90% points. Its count includes its share of the bonds, so a formally empty shell has one too.", "Energies are from the Fermi level, and states are counted down to −12 eV, or −17 for Ti 3d, Ga 4s and Ga 4p. A shell may have gaps between its marks, so its centre is a mean and needn't be a level. Weight in a distant band can pull a mark far out, and the centre too.", "Densities of states are of both spins, and are converged to about 5%, except beside narrow peaks and in dips. Those at the Fermi level are averaged over about 0.1 eV, so beside a steep edge they take in its tail.", "The rest of the states lies in shells that aren't named, such as most elements' outer s, or in no orbital, as between the atoms. Most metals' empty p shells aren't projected on, so their neighbours' counts and shares take in part of that weight."], "caution": "The crystal's structure or ground state is in some doubt; see the notes after the results.", "values": {"filled_shells": {"Ti 3d": {"electrons_per_atom": 2.7, "centre_eV": -2.49, "lower_mark_eV": -4.6, "upper_mark_eV": -0.3}, "Rh 4d": {"electrons_per_atom": 8.4, "centre_eV": -3.07, "lower_mark_eV": -5.2, "upper_mark_eV": -1.4}, "Ga 4s": {"electrons_per_atom": 1.0, "centre_eV": -7.95, "lower_mark_eV": -10.1, "upper_mark_eV": -3.8}, "Ga 4p": {"electrons_per_atom": 2.1, "centre_eV": -4.54, "lower_mark_eV": -8.5, "upper_mark_eV": -1.4}}, "states_at_the_fermi_level_per_eV_per_atom": 0.45, "mean_states_per_eV_per_atom_in_ranges_from_the_fermi_level": {"−1.5 to 0 eV": 0.46, "−0.3 to 0 eV": 0.45, "0 to 0.3 eV": 0.5, "0 to 1.5 eV": 0.67}, "shares_at_the_fermi_level_percent": {"Ti 3d": 40, "Rh 4d": 40, "Ga 4p": 9, "Ga 4s": 3, "the rest": 8}, "states_at_the_fermi_level_per_eV_per_atom_of_its_element": {"Ti 3d": 1.1, "Rh 4d": 0.36, "Ga 4s": 0.039, "Ga 4p": 0.12}}, "structure": {"cell": {"a": 2.926, "c": 9.768}, "sites": [["Ti", "1a", 0, 0, 0], ["Rh", "1d", 0.5, 0.5, 0.5], ["Rh", "2h", 0.5, 0.5, 0.1779], ["Ga", "2g", 0, 0, 0.338]], "relaxed_in": "r²SCAN", "starting_structure": "a calculated one from the Alexandria database"}, "ground_state": {"method": "r²SCAN", "program": "our DFT code", "energy_above_hull_meV_per_atom": 92, "magnetic_order": "none"}, "notes_on_the_results": {"notes": ["Within 1.5 eV of the Fermi level the density of states, per eV and atom and averaged over about 0.1 eV, is highest (1.02) at the lower end of that range. Within 1.5 eV of the Fermi level it is lowest (0.30) at −0.90 eV.", "The remaining notes are on the crystal's structure and ground state.", "Started from a learned potential's guess instead, DFT relaxes the crystal into another form, with space group P4/mmm and 13.98 Å³ per atom, which is 10 meV per atom lower, and which the energy above the hull doesn't count."]}, "run_times": {"this_property": ["Our DFT code, r²SCAN single point with density of states (6 atoms, 576 k-points, 3,388-point k-mesh for the density of states): 45 s on 4 vCPUs (Intel Xeon)."]}}